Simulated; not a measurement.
{"formula": "Ba2ZnSi2O7", "space_group": "C2/c", "property": "relaxed structure and ground state", "method": {"name": "PBEsol", "program": "dft", "in_general": "The crystal is relaxed with density functional theory in a plane-wave PAW code, using PBEsol, a GGA functional, with spin. DFT starts from a learned potential's guess (PET-MAD or PET-OMat) where that lies near the starting structure, and from the starting structure too where the guess goes far. A few collinear magnetic orders are tried wherever a moment survives, and the relaxation keeps the starting symmetry unless such an order lowers it. All this is at 0 K, for perfectly ordered crystals, without zero-point energy, spin–orbit coupling, a Hubbard U or long-range dispersion forces."}, "structure": {"cell": {"a": 8.411, "b": 10.668, "c": 8.423, "beta": 111.26}, "sites": [["Ba", "8f", 0.2265, 0.0418, 0.4743], ["Zn", "4e", 0, 0.7416, 0.25], ["Si", "8f", 0.1142, 0.2819, 0.1369], ["O", "4e", 0, 0.3359, 0.25], ["O", "8f", 0.0276, 0.3543, 0.9542], ["O", "8f", 0.1086, 0.1308, 0.1328], ["O", "8f", 0.1977, 0.1554, 0.764]], "relaxed_in": "PBEsol", "starting_structure": "a measured one from the Crystallography Open Database", "before_relaxation": {"space_group": "C2/c", "cell": {"a": 8.434, "b": 10.722, "c": 8.436, "beta": 111.3}, "sites": [["Ba", "8f", 0.226, 0.0427, 0.4738], ["Zn", "4e", 0, 0.7414, 0.25], ["Si", "8f", 0.114, 0.2821, 0.137], ["O", "4e", 0, 0.3332, 0.25], ["O", "8f", 0.0284, 0.3528, 0.9561], ["O", "8f", 0.1099, 0.1327, 0.1321], ["O", "8f", 0.1998, 0.1569, 0.7656]]}}, "values": {"volume_Å3_per_atom": 14.67, "density_g_per_cm3": 4.79, "formation_energy_eV_per_atom": -2.816, "band_gap_eV": 4.15, "least_direct_gap_eV": 4.24, "magnetic_order": "none"}, "measured": ["Measured at an unlisted temperature: a = 8.434 Å, b = 10.722 Å, c = 8.436 Å and β = 111.30° (Kaiser and Jeitschko, Zeitschrift für Kristallographie - New Crystal Structures 217, 25, 2002; COD 8100589). The relaxed volume is 0.9% smaller. In the measured cell, the relaxed fractional coordinates put every atom within 0.03 Å of its measured place."], "notes_on_the_results": {"notes": ["Relaxed Ba₂ZnSi₂O₇: space group C2/c, 24 atoms in the primitive cell, 14.67 Å³ per atom, 4.79 g/cm³", "Neighbours: Ba has 8 O at 2.67 to 2.92 Å. Zn has 4 O (2 at 1.94 and 2 at 1.96 Å) [ZnO₄ tetrahedron, angles 100 to 116°]. Si has 4 O (1 at 1.61, 2 at 1.64 and 1 at 1.68 Å) [SiO₄ tetrahedron, angles 102 to 117°]. O1 has 2 Si at 1.68 Å (140° apart) and 2 Ba at 2.92 Å. O2 and O4 have 1 Si at 1.64 Å, 1 Zn at 1.94 to 1.96 Å (Si–O–Zn 116 to 117°) and 2 Ba at 2.70 to 2.83 Å. O3 has 1 Si at 1.61 Å and 3 Ba (1 at 2.67, 1 at 2.80 and 1 at 2.84 Å). The shortest Zn–Si distance is 3.06 Å, Si–Si 3.16 Å, Ba–Si 3.36 Å and Ba–Zn 3.85 Å.", "Formation energy: −2.816 eV per atom, from bcc Ba (space group Im-3m), hcp Zn (space group P6_3/mmc), Si (space group Fd-3m) and O₂ molecules.", "Magnetism: no moments survive from a start with parallel spins.", "Band gap (PBEsol): 4.15 eV, indirect, from the zone-boundary point k = (0, 1, 0) to Γ. The least direct gap is 4.24 eV, at Γ. Here k is in the reciprocal axes of the conventional cell."]}, "run_times": {"this_calculation": ["The learned potential PET-MAD, first guess at the structure, which DFT may not use (24 atoms): 10 s on 4 vCPUs (Intel Xeon).", "PBEsol single point (24 atoms, 30 k-points, spin-polarised): 14 s on 4 vCPUs (AMD EPYC).", "PBEsol single point (24 atoms, 120 k-points): 13 s on 16 vCPUs (Intel Xeon).", "PBEsol relaxation (24 atoms, 30 k-points, 6 steps): 7 s on 16 vCPUs (AMD EPYC).", "PBEsol single point with band energies (24 atoms, 30 k-points, bands at 76 k-points): 9 s on 16 vCPUs (AMD EPYC).", "PBEsol single point with band energies (24 atoms, 30 k-points, bands at 10 k-points): 10 s on 4 vCPUs (AMD EPYC).", "Together these used 10 vCPU-minutes."]}}